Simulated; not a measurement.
{"title": "H₂O breaking the Si–O back bond of (*NH)(*O)Si(OH)₂, with a neighbouring group of the surface as the proton's relay, on amorphous Si₂N₂O with 1.7 NH₂, 3.4 OH and 3.4 NH per nm² (after 1 H₂O), at site 1", "sort": "cleavage of a back bond", "process": "chemical etching, by neutral molecules or atoms in a vacuum, with no ions, light or solvent", "equation": "(*NH)(*O)Si(OH)₂ + H₂O(g) → (*NH)Si(OH)₃ + *OH", "notation": "A star marks an atom that is bound to the rest of the solid, a dot a dangling bond, and (g) one molecule or atom in the gas.", "surface": "amorphous Si₂N₂O with 1.7 NH₂, 3.4 OH and 3.4 NH per nm². The surface had already been through (*NH)₂(*O)Si(OH) + H₂O(g) → (*NH)(*O)Si(OH)₂ + *NH₂. Each earlier step gave the lowest such product that a search found, whatever its barrier. The values are those of this slab's site 1 alone, and a glass's other sites can differ widely, even with the same formula.", "molecules": ["H₂O, water"], "series": [{"series": "A molecule breaks one of a surface atom's bonds (the etchant: H₂O; the surface: amorphous Si₂N₂O with 1.7 NH₂, 3.4 OH and 3.4 NH per nm²; the site: 1; the bond: to *O (a back bond); the atom's end groups: (OH)₂; the atom's bonds to the solid: 2; the earlier steps: 1 × H₂O)", "what_changes": "the proton's relay", "here": "a group of the surface"}, {"series": "A molecule breaks one of a surface atom's bonds (the etchant: H₂O; the proton's relay: a group of the surface; the surface: amorphous Si₂N₂O with 1.7 NH₂, 3.4 OH and 3.4 NH per nm²; the site: 1; the atom's end groups: (OH)₂; the atom's bonds to the solid: 2; the earlier steps: 1 × H₂O; the kind of bond: one to the solid)", "what_changes": "the bond", "here": "to *O (a back bond)"}, {"series": "A molecule breaks one of a surface atom's bonds (the etchant: H₂O; the proton's relay: a group of the surface; the atom's end groups: (OH)₂; the atom's bonds to the solid: 2; the earlier steps: 1 × H₂O; the kind of bond: one to the solid)", "what_changes": "the surface and its site, and where an atom has unlike bonds the one that breaks", "here": "amorphous Si₂N₂O with 1.7 NH₂, 3.4 OH and 3.4 NH per nm²; site 1; (*NH)(*O)Si(OH)₂; bond to *O (a back bond)"}, {"series": "A molecule breaks one of a surface atom's bonds (the etchant: H₂O; the proton's relay: a group of the surface; the surface: amorphous Si₂N₂O with 1.7 NH₂, 3.4 OH and 3.4 NH per nm²; the site: 1; the atom's end groups at first: (OH); the kind of bond: one to the solid; the earlier steps' gas: H₂O)", "what_changes": "the number of earlier steps on that atom, and where an atom has unlike bonds the one that breaks", "here": "1, (*NH)(*O)Si(OH)₂, bond to *O (a back bond)"}], "method": {"slab": "The slab was cut from a glass that learned NEP potentials quenched from the melt, and that r²SCAN+rVV10 relaxed to zero stress. Its lower part is held, and the cut bonds there are capped with H. The learned PET-MAD-S 1.6 annealed both the glass and the slab's top, and r²SCAN+rVV10 then chose among several forms. For this record DFT relaxed all but the 43 held atoms of the slab's 118 (Si₃₅N₃₈H₂₆O₁₉), in a periodic cell of 10.92 by 10.79 Å at 90° (1.18 nm²) that is 25 Å high. The cell's sides and the held atoms' places were set beforehand, with our DFT code, another plane-wave PAW code.", "dft": "Plane-wave PAW DFT in VASP 6.6.1, with a cutoff of 500 eV, the Γ point alone, Gaussian smearing of 0.01 eV and a dipole correction. Each gas is one molecule in a box, at the same cutoff. The PAW datasets are VASP's H_GW, N_GW_new, O_GW_new and Si, whose projectors are applied in real space on slabs. Structures were converged on r²SCAN+rVV10's own forces, to 0.03 eV/Å unless a doubt says otherwise, by our optimiser, in which a learned potential only chooses the next point. Each energy is then a single point from a fresh start, with its total moment held at a whole number. Where a closed shell on a slab had orbitals that polarise easily, or a narrow gap, a start with opposed moments was tried too, and a triplet if that won, if the gap was narrow or, in r²SCAN+rVV10, if one atom had filled and empty levels close together. A molecule with a small gap was tried at other total moments. Other methods began from r²SCAN+rVV10's moments, and on a slab kept an open shell's total. The lowest state is given, and that search can miss a lower one. The values in HSE06-D3(BJ), rev-vdW-DF2 and RPBE are such single points on r²SCAN+rVV10's structures, and not those methods' own minima or saddles. RPBE has no dispersion term, so can put a state that dispersion binds, as it does a large adsorbed molecule, far too high. Short launches in RPBE start each run, seed its spins, and print the charges of r²SCAN+rVV10's orbitals, which they then hold still. Their energies and forces, of which VASP can warn, aren't used. HSE06's exact exchange is on VASP's coarser grid (PRECFOCK = Fast), which by an estimate puts about 1% of such cases off by 0.02 to 0.05 eV, or over 10% of a small value.", "search": "Paths were searched with the potential PET-MAD (PET-MAD-S 1.6, learned from r²SCAN without spin), with D3(BJ) added. From 2 choices of reacting atoms it relaxed 179 poses with the bonds half made, tried to climb from 28 of them to saddles, and drove the bonds from 16 other starts, and found 5 paths, repeats included. 3 of the lowest paths were then tried in DFT. The record gives one that runs downhill from the gas if there is one, and otherwise the lowest, preferring those without side reactions. Each saddle has a negative curvature in DFT, and was followed down on both sides. A lower path, or another reaction altogether, may exist. Any barrier between the gas and the path's start wasn't searched for in DFT. Beside those counts, a second search from 40 new starts, with another learned potential, offered DFT one further path. The lowest product was also sought by a second search, from new starts. Paths were only sought at the bonds that have a relay nearby, but products at any of the site's like bonds. DFT also relaxed an adsorbed form that an earlier search had met on this surface, for this step or another. That gave the adsorbed complex.", "zero_point_terms": "They are harmonic, from the vibrations of 16 atoms at and around the reacting bonds, with all the others held. DFT's are from central differences of 0.03 Å, which soften the turning of an X–H, so that a free H₂'s or HF's reads up to about 200i cm⁻¹. "}, "known_errors": ["Where 17 saddles from the same search were set against experiments, mostly for small molecules on silicon and metals, r²SCAN+rVV10's energy from the gas was off by 0.38 eV on average (70% of their mean size), and too low in 16. Against seven measured activation energies of eliminations from silanes, halodisilanes and germanes in the gas, r²SCAN+rVV10 with zero-point terms was off by 0.18 eV on average (8%), and missed our mark on the changes between like reactions (0.28 eV off, or about 100% of their mean size). On those molecules ωB97M-V (7%) and CCSD(T) (5%) met our marks. The highest step of one atom's removal didn't predict the measured activation energies of eight whole etches of Si and SiO₂, and missed our mark. Three of those, all by halogens or their atoms, had a stage for which no path to a stable product was found, and the other five were off by 0.8 eV on average (about 80%). These checks, and any counts of repeated searches, are from calculations in our DFT code, another code. The quickest 26 of 28 steps that were searched afresh in both codes had the same sort of outcome, though in one a search found only a part of the path. Their r²SCAN+rVV10 barriers and other energies differed by a mean 0.018 eV (under 2%), and by at most 0.05 eV but for two reaction energies (0.13 and 0.28 eV), whose searches probably found different products. The other 2 weren't compared.", "In a random 44 steps with a whole barrier, a harder search from another seed moved that by a mean 0.04 eV (3%), and lowered no highest saddle by over 0.05 eV, but in two it found only a barrier 0.3 or 0.5 eV (5 or 48%) higher. Of eight with a partial or stray path, it lowered one by 1.05 eV (75% of those barriers' mean). Of 11 with no barrier, it gave a saddle in one. ", "Energies are electronic ones, extrapolated to no smearing, with no zero-point, thermal or entropy terms and no spin–orbit coupling. They hold for this slab and coverage, and the slab's size wasn't varied for this case.", "A surface that earlier steps prepared may not be in its lowest form. "], "doubts": ["This is one patch of 1.2 nm² of one glass, whose sites differ from each other and from other patches'. Its top has tetrahedra that share an edge, which may be unusually reactive."], "reacting_bonds": {"mechanism_searched": "The reacting Si atom gains OH, and the O atom from which it parts gains H. The proton goes by way of a neighbouring group of the surface, which takes it and gives up one of its own.", "site_and_mechanism": "by a relay", "bonds_to_form": ["Si82–O119", "N81–H120", "O69–H101"], "bonds_to_break": ["O119–H120", "N81–H101", "Si82–O69"]}, "outcome": "Two saddles were found on the path.", "values": [{"quantity": "barrier", "definition": "The energy of saddle 1 less that of the adsorbed complex. It's the path's largest rise from a minimum to a later saddle. The path itself starts 0.32 eV above the latter, and no barrier between those two was calculated.", "eV": {"r²SCAN+rVV10": 2.02, "HSE06-D3(BJ)": 2.09, "rev-vdW-DF2": 1.96, "RPBE": 2.22}, "agreement": "The slab's 3 methods with dispersion span 0.13 eV, or 6% of r²SCAN+rVV10's value.", "zero_point_term_to_add_eV": {"r²SCAN+rVV10": -0.04}}, {"quantity": "saddle's energy from the gas", "definition": "The energy of saddle 1 less that of the reactants apart. It's negative where the saddle lies below the gas's level.", "eV": {"r²SCAN+rVV10": 1.27, "HSE06-D3(BJ)": 1.36, "rev-vdW-DF2": 1.24, "RPBE": 1.79}, "agreement": "The slab's 3 methods with dispersion agree on the sign, and span 0.12 eV, or 9% of r²SCAN+rVV10's value. RPBE, without dispersion, has the same sign as r²SCAN+rVV10.", "zero_point_term_to_add_eV": {"r²SCAN+rVV10": 0.05}}, {"quantity": "reverse barrier", "definition": "The energy of saddle 1 less that of the path's end. It's the largest such rise on the way back from the path's end.", "eV": {"r²SCAN+rVV10": 0.95, "HSE06-D3(BJ)": 0.91, "rev-vdW-DF2": 0.89, "RPBE": 1.17}, "agreement": "The slab's 3 methods with dispersion span 0.06 eV, or 6% of r²SCAN+rVV10's value.", "zero_point_term_to_add_eV": {"r²SCAN+rVV10": 0.0}}, {"quantity": "adsorption energy", "definition": "The energy of the adsorbed complex less that of the reactants apart. It's negative where the gas binds, before it reacts. Only places near the reacting sites were searched.", "eV": {"r²SCAN+rVV10": -0.75, "HSE06-D3(BJ)": -0.73, "rev-vdW-DF2": -0.73, "RPBE": -0.43}, "agreement": "The slab's 3 methods with dispersion agree on the sign, and span 0.02 eV, or 3% of r²SCAN+rVV10's value. RPBE, without dispersion, has the same sign as r²SCAN+rVV10.", "zero_point_term_to_add_eV": {"r²SCAN+rVV10": 0.09}}, {"quantity": "reaction energy", "definition": "The energy of the path's end less that of the reactants apart. It's negative where the step releases energy. The product is the minimum in which this path ends, and may not be the lowest.", "eV": {"r²SCAN+rVV10": 0.31, "HSE06-D3(BJ)": 0.45, "rev-vdW-DF2": 0.35, "RPBE": 0.62}, "agreement": "The slab's 3 methods with dispersion agree on the sign, and span 0.14 eV, or 45% of r²SCAN+rVV10's value. RPBE, without dispersion, has the same sign as r²SCAN+rVV10.", "zero_point_term_to_add_eV": {"r²SCAN+rVV10": 0.05}}, {"quantity": "reaction energy to the lowest product found", "definition": "The same equation's energy, to the lowest product of a separate search over sites and conformers, which a learned potential proposed and DFT relaxed. No path to that product was calculated. This case's series take this value. Its route or site: by a relay. In it O69 is bonded to H101 and Si64; N81 is bonded to H117, H120 and Si63; Si82 is bonded to O119, O111, O116 and N85; H101 is bonded to O69; O119 is bonded to H121 and Si82; H120 is bonded to N81.", "eV": {"r²SCAN+rVV10": -0.21, "HSE06-D3(BJ)": -0.16, "rev-vdW-DF2": -0.22, "RPBE": -0.25}, "agreement": "The slab's 3 methods with dispersion agree on the sign, and span 0.06 eV, or 29% of r²SCAN+rVV10's value. RPBE, without dispersion, has the same sign as r²SCAN+rVV10."}], "rate_constants": {"about": "log₁₀ of rates in s⁻¹ over one saddle at one site, by harmonic transition-state theory. Each takes its method's energies, and r²SCAN+rVV10's quantum vibrations of the atoms that the zero-point terms cover, with those under 50 cm⁻¹ raised to that. The spread is that of the methods with dispersion. It isn't the whole error, since tunnelling, other paths, anharmonic motion and the other atoms' entropy are left out. None is given where a barrier is too low for the theory, or from a molecule that the method binds by under 3kT. They haven't been checked against measurements, and aren't rates of growth or etching.", "tables": [{"of": "From the gas over saddle 1. It's for a free site and an ideal gas at 1 Torr, and holds while adsorbed molecules mostly desorb again. None is given where they would mostly fill the site.", "rates": [{"celsius": 250, "log10_per_second": {"r²SCAN+rVV10": -10.9, "HSE06-D3(BJ)": -11.7, "rev-vdW-DF2": -10.6, "RPBE": -15.9}, "spread_in_decades": 1.1}, {"celsius": 600, "log10_per_second": {"r²SCAN+rVV10": -5.8, "HSE06-D3(BJ)": -6.4, "rev-vdW-DF2": -5.7, "RPBE": -8.8}, "spread_in_decades": 0.7}]}, {"of": "From the adsorbed complex over saddle 1. The molecule can desorb instead, so this doesn't rank gases by how readily they react.", "rates": [{"celsius": 25, "log10_per_second": {"r²SCAN+rVV10": -21.5, "HSE06-D3(BJ)": -22.5, "rev-vdW-DF2": -20.4, "RPBE": -24.7}, "spread_in_decades": 2.1}, {"celsius": 250, "log10_per_second": {"r²SCAN+rVV10": -7.2, "HSE06-D3(BJ)": -7.8, "rev-vdW-DF2": -6.6, "RPBE": -9.0}, "spread_in_decades": 1.2}, {"celsius": 600, "log10_per_second": {"r²SCAN+rVV10": 0.4, "HSE06-D3(BJ)": 0.1, "rev-vdW-DF2": 0.8, "RPBE": -0.7}, "spread_in_decades": 0.7}]}, {"of": "Backwards from the path's end over saddle 1.", "rates": [{"celsius": 25, "log10_per_second": {"r²SCAN+rVV10": -4.4, "HSE06-D3(BJ)": -3.6, "rev-vdW-DF2": -3.2, "RPBE": -8.0}, "spread_in_decades": 1.2}, {"celsius": 250, "log10_per_second": {"r²SCAN+rVV10": 2.3, "HSE06-D3(BJ)": 2.7, "rev-vdW-DF2": 3.0, "RPBE": 0.2}, "spread_in_decades": 0.7}, {"celsius": 600, "log10_per_second": {"r²SCAN+rVV10": 5.8, "HSE06-D3(BJ)": 6.1, "rev-vdW-DF2": 6.2, "RPBE": 4.6}, "spread_in_decades": 0.4}]}]}, "states": {"about": "All of these are r²SCAN+rVV10's, unless a key names another method. An atom's number is its place in the cell, and a bonded neighbour is any atom within about 1.3 times the sum of the covalent radii, which at a saddle can be a mere contact. Energies count from the surface before the step, with any arriving gas far away. An imaginary wavenumber is from DFT's curvature along a direction that the optimiser's model gave, so its size is roughly a lower limit. Stiff vibrations are the harmonic ones above 1300 cm⁻¹, of the atoms around the reacting bonds alone. A slab's gap and edges are those of the whole thin slab at its k-points, surface states and underside included, so they aren't the material's own. Where a molecule has no bound empty level, its LUMO is a state of its box. The dipole is the whole cell's, and is positive where its positive end is on top. Bader's charges are from VASP's smooth valence density, in basins that critic2 found, and in tests lay up to 0.23 e from those of our DFT code (about 6% of Si's, and 10% of H's). ", "in_order": [{"state": "the surface before the step", "is": "a minimum", "lengths_Å": {"O69–H101": 4.03, "N81–H101": 1.02, "Si82–O69": 1.66}, "stiff_vibrations_per_cm": [1542, 3103, 3447, 3509, 3547, 3588], "bonded_neighbours_Å": {"O69": "Si64 1.61, Si82 1.66", "N81": "H117 1.01, H101 1.02, Si63 1.74", "Si82": "O116 1.62, O111 1.63, O69 1.66, N85 1.71", "H101": "N81 1.02"}, "bader_charges_e": {"O69": -1.64, "N81": -1.62, "Si82": 3.2, "H101": 0.44}, "gap_eV": {"r²SCAN+rVV10": 4.4, "HSE06-D3(BJ)": 5.05}, "band_edges_from_the_vacuum_eV": {"r²SCAN+rVV10": {"highest_filled": -5.32, "lowest_empty": -0.92}, "HSE06-D3(BJ)": {"highest_filled": -5.99, "lowest_empty": -0.93}}, "dipole_e_Å": 0.06, "angles_deg": {"Si82–O69–Si64": 120}}, {"state": "the arriving gas", "is": "a molecule of H₂O", "lengths_Å": {"O119–H120": 0.96}, "stiff_vibrations_per_cm": [1629, 3778, 3882], "bonded_neighbours_Å": {"O119": "H120 0.96, H121 0.96", "H120": "O119 0.96"}, "bader_charges_e": {"O119": -1.25, "H120": 0.62}, "homo_lumo_gap_eV": {"r²SCAN+rVV10": 7.19, "HSE06-D3(BJ)": 7.95}}, {"state": "the adsorbed complex", "is": "a minimum off the path, the lowest that was found with the gas whole, which may lie at another site", "energy_eV": -0.75, "lengths_Å": {"O119–H120": 0.96, "O119–H110": 1.75, "H121–O116": 1.76}, "bonded_neighbours_Å": {"H110": "O109 0.99", "O116": "H118 1.03, Si82 1.63", "O119": "H120 0.96, H121 0.98", "H120": "O119 0.96", "H121": "O119 0.98"}, "bader_charges_e": {"H110": 0.67, "O116": -1.51, "O119": -1.3, "H120": 0.63, "H121": 0.67, "sum over the atoms from the gas": 0.0}, "gap_eV": {"r²SCAN+rVV10": 4.4, "HSE06-D3(BJ)": 5.06}, "dipole_e_Å": 0.09}, {"state": "the path's start", "is": "a minimum", "energy_eV": -0.43, "lengths_Å": {"Si82–O119": 4.27, "N81–H120": 1.89, "O69–H101": 2.99, "O119–H120": 0.98, "N81–H101": 1.02, "Si82–O69": 1.65}}, {"state": "saddle 1", "is": "a saddle", "energy_eV": 1.27, "lengths_Å": {"Si82–O119": 1.9, "N81–H120": 1.25, "O69–H101": 3.41, "O119–H120": 1.26, "N81–H101": 1.02, "Si82–O69": 1.78}, "angles_deg": {"H120–O119–Si82": 89, "O69–Si82–O119": 139, "O119–H120–N81": 171, "H101–N81–H120": 101, "N81–H101–O69": 83, "Si82–O69–H101": 66}, "imaginary_wavenumber_per_cm": 587, "bonded_neighbours_Å": {"O69": "Si64 1.60, Si82 1.78", "N81": "H101 1.02, H117 1.03, H120 1.25, Si63 1.79", "Si82": "O111 1.66, O116 1.69, O69 1.78, O119 1.90, N85 1.77", "H101": "N81 1.02", "O119": "H121 0.96, H120 1.26, Si82 1.90", "H120": "N81 1.25, O119 1.26"}, "bader_charges_e": {"O69": -1.62, "N81": -1.66, "Si82": 3.21, "H101": 0.53, "O119": -1.36, "H120": 0.57, "sum over the atoms from the gas": -0.16}, "gap_eV": {"r²SCAN+rVV10": 4.42, "HSE06-D3(BJ)": 5.17}, "dipole_e_Å": -0.12}, {"state": "intermediate 1", "is": "a minimum", "energy_eV": 0.36, "lengths_Å": {"Si82–O119": 1.76, "N81–H120": 1.02, "O69–H101": 2.77, "O119–H120": 4.02, "N81–H101": 1.06, "Si82–O69": 1.84}}, {"state": "saddle 2", "is": "a saddle", "energy_eV": 0.73, "lengths_Å": {"Si82–O119": 1.67, "N81–H120": 1.02, "O69–H101": 1.87, "O119–H120": 3.95, "N81–H101": 1.06, "Si82–O69": 2.59}, "angles_deg": {"H120–O119–Si82": 50, "O69–Si82–O119": 176, "O119–H120–N81": 115, "H101–N81–H120": 106, "N81–H101–O69": 155, "Si82–O69–H101": 71}, "bonded_neighbours_Å": {"O69": "Si64 1.57", "N81": "H117 1.02, H120 1.02, H101 1.06, Si63 1.81", "Si82": "O116 1.63, O111 1.65, O119 1.67, N85 1.73", "H101": "N81 1.06", "O119": "H121 0.96, Si82 1.67", "H120": "N81 1.02"}, "bader_charges_e": {"O69": -1.55, "N81": -1.57, "Si82": 3.19, "H101": 0.56, "O119": -1.45, "H120": 0.5, "sum over the atoms from the gas": -0.32}, "gap_eV": {"r²SCAN+rVV10": 4.31, "HSE06-D3(BJ)": 4.95}, "dipole_e_Å": 0.04}, {"state": "the path's end", "is": "a minimum", "energy_eV": 0.31, "lengths_Å": {"Si82–O119": 1.64, "N81–H120": 1.01, "O69–H101": 0.99, "O119–H120": 3.76, "N81–H101": 1.98, "Si82–O69": 3.1}, "bonded_neighbours_Å": {"O69": "H101 0.99, Si64 1.62", "N81": "H117 1.00, H120 1.01, Si63 1.71", "Si82": "O116 1.62, O111 1.62, O119 1.64, N85 1.74", "H101": "O69 0.99", "O119": "H121 0.96, Si82 1.64", "H120": "N81 1.01"}, "bader_charges_e": {"O69": -1.48, "N81": -1.69, "Si82": 3.2, "H101": 0.65, "O119": -1.45, "H120": 0.47, "sum over the atoms from the gas": -0.34}, "gap_eV": {"r²SCAN+rVV10": 4.34, "HSE06-D3(BJ)": 4.99}, "dipole_e_Å": 0.03}]}, "structures": {"about": "Positions in Å of the reacting groups and the atoms that hold them, with the vacuum along +z. The minima and saddles are r²SCAN+rVV10's. The slab is periodic in its plane, so two bonded atoms may be printed a cell apart.", "the path's start": "Si63 -0.31 5.05 13.73; Si64 3.70 3.39 13.59; O69 3.41 4.89 14.13; N81 -0.01 4.50 15.33; Si82 3.31 5.20 15.74; N85 2.40 6.61 15.85; H101 0.91 4.17 15.60; O111 4.78 5.36 16.44; O116 2.53 3.98 16.52; H117 -0.66 3.78 15.61; O119 -0.42 6.30 17.51; H120 -0.17 5.71 16.77; H121 -0.29 7.19 17.13", "saddle 1": "Si63 -0.30 5.04 13.70; Si64 3.69 3.39 13.67; O69 3.21 4.75 14.37; N81 -0.06 4.48 15.38; Si82 2.89 5.02 16.09; N85 2.62 6.72 15.70; H101 0.22 3.50 15.42; O111 4.33 5.21 16.88; O116 2.46 3.41 16.42; H117 -0.98 4.53 15.84; O119 1.40 5.24 17.26; H120 0.63 4.95 16.31; H121 1.21 6.17 17.41", "saddle 2": "Si63 -0.27 5.07 13.58; Si64 3.62 3.51 13.63; O69 3.05 4.88 14.15; N81 0.40 4.51 15.17; Si82 3.29 5.43 16.68; N85 2.26 6.66 16.04; H101 1.45 4.46 15.02; O111 4.86 5.47 16.19; O116 2.71 3.91 16.79; H117 0.07 3.61 15.50; O119 3.33 5.84 18.29; H120 0.25 5.22 15.89; H121 3.57 6.75 18.49", "the path's end": "Si63 -0.27 5.04 13.71; Si64 3.63 3.43 13.55; O69 3.12 4.92 13.91; N81 0.46 4.50 15.15; Si82 3.31 5.61 16.92; N85 2.27 6.73 16.09; H101 2.25 4.83 14.37; O111 4.83 5.84 16.40; O116 2.88 4.05 16.90; H117 0.30 3.60 15.56; O119 3.14 6.00 18.51; H120 0.60 5.21 15.86; H121 3.52 6.84 18.78"}, "run_times": ["search for the lowest product with the learned potential PET-MAD and D3(BJ), 3 runs (118 to 121 atoms): 610 to 913 s each on 16 vCPUs (AMD EPYC, Intel Xeon).", "r²SCAN+rVV10 relaxation in VASP, with the learned potential PET-MAD choosing the steps, 17 runs (115 to 121 atoms): 212 to 4,777 s each on 32 vCPUs (AMD EPYC, Intel Xeon).", "r²SCAN+rVV10 single point in VASP, after a rough start in RPBE, 22 runs (115 to 121 atoms): 177 to 367 s each on 32 vCPUs (AMD EPYC, Intel Xeon).", "r²SCAN+rVV10 relaxation of a molecule in VASP, with the learned potential PET-MAD choosing the steps (3 atoms): 79 s on 8 vCPUs (AMD EPYC).", "r²SCAN+rVV10 single point of a molecule in VASP, after a rough start in RPBE (3 atoms): 91 s on 8 vCPUs (AMD EPYC).", "relaxations with the learned potential PET-MAD and D3(BJ) (118 atoms): 545 s on 8 vCPUs (AMD EPYC).", "search for the step's paths with the learned potential PET-MAD and D3(BJ) (121 atoms): 6,106 s on 16 vCPUs (Intel Xeon).", "starts for a second search with the learned potential PET-MAD and D3(BJ) (121 atoms): 502 s on 8 vCPUs (AMD EPYC).", "searches for saddles and their ends with a learned potential, and not DFT (121 atoms): 188 s on one shared H100.", "single points on a second search's paths with the learned potential PET-MAD and D3(BJ) (121 atoms): 144 s on 4 vCPUs (AMD EPYC).", "r²SCAN+rVV10 search for saddles and their ends in VASP, with the learned potential PET-MAD choosing the steps (121 atoms): 5,036 s on 32 vCPUs (AMD EPYC).", "first guesses at the step's saddles with the learned potential PET-MAD and D3(BJ) (121 atoms): 496 s on 16 vCPUs (AMD EPYC).", "relaxations with a learned potential, and not DFT (121 atoms): 73 s on one shared H100.", "checks of the proposed structures with the learned potential PET-MAD and D3(BJ) (121 atoms): 40 s on 8 vCPUs (Intel Xeon).", "rev-vdW-DF2 single point in VASP, after a rough start in RPBE, 6 runs (118 to 121 atoms): 184 to 275 s each on 16 vCPUs (AMD EPYC, Intel Xeon).", "RPBE single point in VASP, after a rough start in RPBE, 6 runs (118 to 121 atoms): 136 to 221 s each on 16 vCPUs (AMD EPYC, Intel Xeon).", "HSE06-D3(BJ) single point in VASP, after a rough start in RPBE, 6 runs (118 to 121 atoms): 232 to 502 s each on 32 vCPUs (AMD EPYC, Intel Xeon).", "rev-vdW-DF2 single point of a molecule in VASP, after a rough start in RPBE (3 atoms): 38 s on 8 vCPUs (Intel Xeon).", "RPBE single point of a molecule in VASP, after a rough start in RPBE (3 atoms): 19 s on 8 vCPUs (Intel Xeon).", "HSE06-D3(BJ) single point of a molecule in VASP, after a rough start in RPBE (3 atoms): 25 s on 8 vCPUs (Intel Xeon).", "r²SCAN+rVV10 force constants by finite differences in VASP, 5 runs (118 to 121 atoms): 5,041 to 7,149 s each on 32 vCPUs (AMD EPYC, Intel Xeon).", "r²SCAN+rVV10 force constants by finite differences in VASP (3 atoms): 425 s on 8 vCPUs (Intel Xeon)."]}